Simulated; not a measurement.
{"formula": "Am2(C2O4)3·6H2O", "space_group": "P-1", "property": "magnetic ground state among collinear orders", "method": {"name": "r²SCAN+rVV10", "program": "dft", "known_error": "On compounds of Ce, Yb and the actinides in our tests, it told rightly whether a magnet has a net moment or is an antiferromagnet in 29 of 41, and gave moments to 30 of 43 that have no magnetic order."}, "notes": ["The formula unit of a net moment is AmH₆C₃O₉.", "The moments are spins alone, and a site's is that within a sphere whose radius is about 0.4 of its atom's shortest bond.", "The values with spin–orbit coupling rest on a further run, with no atom moved and the spins started along c. All the others leave it out.", "Nearly all the compounds of Am from which the hull is built are copies of like elements' compounds, so a missing competing phase is likelier than usual.", "A partly filled 5f shell has several states in r²SCAN, and a calculation can end in one that is up to 0.1 eV per atom above the lowest, with another gap and another ranking of the magnetic orders. In our tests against measurement, r²SCAN bound trivalent americium too weakly, by about 0.8 eV for each Am atom, and tetravalent by 0.4. So it can make americium divalent where it really isn't.", "The moments on americium are the spins alone, without the orbital moment. In trivalent americium, the usual kind, the orbital moment cancels the spin, so americium may really have no moment.", "r²SCAN puts the filled 5f levels of americium too high and the empty ones too low, so the real gap may be much wider than r²SCAN's, as it was by 1.5 to 2 eV in our tests of three dioxides.", "The ground state's two gaps alone don't show whether spin–orbit coupling has inverted the bands.", "With spin–orbit coupling a gap in r²SCAN+rVV10 is usually too narrow, unless the bands are inverted, so it needn't be nearer the real one than the gap without."], "caution": "Some of these results are doubtful; see the notes after them.", "values": {"magnetic_order": "ferromagnetic", "kind_of_order_is_decided_in_this_method": false, "net_moment_μB_per_formula_unit": 6.0, "magnetisation_T": 0.37, "site_moments_μB": {"Am": 5.51}, "with_spin_orbit": {"sizes_of_spin_moments_μB": {"Am": 5.34}, "net_spin_moment_μB_per_formula_unit": 5.85}, "without_it_on_the_same_k_points": {"sizes_of_spin_moments_μB": {"Am": 5.51}, "net_spin_moment_μB_per_formula_unit": 6.0}, "list_of_orders": [{"order": "spins opposed in all of the Am–Am pairs at 4.27 Å, none at 5.99 Å and none at 6.18 Å", "energy_meV_per_magnetic_atom": -0.1}, {"order": "spins opposed in all of the Am–Am pairs at 4.27 Å, all at 5.99 Å and none at 6.18 Å", "energy_meV_per_magnetic_atom": 0.0}, {"order": "spins opposed in none of the Am–Am pairs at 4.27 Å, none at 5.99 Å and all at 6.18 Å", "energy_meV_per_magnetic_atom": 0.0}, {"order": "parallel spins", "energy_meV_per_magnetic_atom": 0}]}, "structure": {"cell": {"a": 5.986, "b": 7.47, "c": 8.79, "alpha": 98.06, "beta": 99.72, "gamma": 96.14}, "sites": [["Am", "2i", 0.0053, 0.3141, 0.2933], ["H", "2i", 0.038, 0.3639, 0.8808], ["H", "2i", 0.2135, 0.6851, 0.2131], ["H", "2i", 0.3562, 0.7389, 0.0078], ["H", "2i", 0.3837, 0.9614, 0.2871], ["H", "2i", 0.4189, 0.0913, 0.7999], ["H", "2i", 0.4568, 0.64, 0.8685], ["C", "2i", 0.0847, 0.0641, 0.9689], ["C", "2i", 0.1216, 0.9827, 0.4883], ["C", "2i", 0.4464, 0.5265, 0.572], ["O", "2i", 0.0681, 0.6086, 0.207], ["O", "2i", 0.1349, 0.2249, 0.0403], ["O", "2i", 0.1572, -0.0016, 0.8503], ["O", "2i", 0.2026, 0.856, 0.5484], ["O", "2i", 0.2194, 0.085, 0.4103], ["O", "2i", 0.2312, 0.4932, 0.554], ["O", "2i", 0.3179, 0.6496, 0.9121], ["O", "2i", 0.4205, 0.8731, 0.2045], ["O", "2i", 0.4205, 0.4023, 0.3046]], "relaxed_in": "r²SCAN+rVV10", "starting_structure": "a guess, made by putting other elements into another crystal's structure, with its cell estimated from like compounds, by learned potentials and a fit to DFT's volumes"}, "ground_state": {"method": "r²SCAN+rVV10", "program": "dft", "energy_above_hull_meV_per_atom": 29}, "notes_on_the_results": {"notes": ["By their coarse meshes of k-points, the list's energies can be several meV off.", "The lowest orders that were compared lie within 1 meV per magnetic atom of each other, so in this method the crystal would order only below about 10 K, if at all, unless other pairs of spins couple more strongly.", "The magnetic order is undecided, since the lowest states are too close to rank with confidence. One of them has opposed spins and no net moment, and the values are for another.", "No state is clearly lower than this one, of those found from 16 collinear starts. The list's distances and energies, per Am, are from rougher runs with fewer k-points, on the structure relaxed from parallel spins. With the full k-points, and relaxed only where that promised a gain, the best other state lies 0.1 meV per Am lower. That is so slight that parallel spins are shown by convention. The gap depends on the order: in r²SCAN+rVV10 and on the same k-points, another state, with opposed spins and no net moment, has a gap that is 0.11 eV wider. The list leaves out further states, from 0.0 up."]}}